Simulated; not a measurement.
{"formula": "ScOCl", "space_group": "Pmmn", "property": "point defect", "of": {"defect": "O on Cl's site"}, "method": {"name": "HSE06 supercell at one k-point, with the atoms held where r²SCAN+rVV10 left them after a search in PBEsol, and corrected for its size", "program": "VASP 6.6.1, with our DFT code for the band gap and the permittivities, and pydefect 0.10.1 for the correction"}, "notes": ["Charges from +1 to −1 were calculated, in a supercell of 48 atoms whose images lie 10.5 Å apart. There, at one mean-value k-point, away from Γ, VASP relaxed ten defect structures with PBEsol, and then, with r²SCAN+rVV10, the best at each charge that the defect held. A relaxation stops, often at its first step in the second functional, once it is predicted to gain under 4 meV more in the first or 8 meV in the second, and that gain is counted. One that runs out of steps may have up to 50 meV left. The size correction (after Kumagai and Oba) uses a static permittivity of 4.5 to 12.5 by axis.", "Only the nearest neighbours are listed, so longer bonds may be left out.", "The remaining notes are on the crystal's structure and ground state.", "The gap in r²SCAN+rVV10 is typically 20 to 30% too narrow, by our tests."], "caution": "Some of these results are doubtful; see the notes after them.", "values": {"host_band_gap_eV": 6.0, "stable_charges": [1, 0, -1], "transition_levels": [{"charges": "+1/0", "above_valence_band_eV": 1.32, "below_conduction_band_eV": 4.68}, {"charges": "0/-1", "above_valence_band_eV": 1.71, "below_conduction_band_eV": 4.29}]}, "structure": {"origin_choice": 2, "cell": {"a": 3.46, "b": 3.941, "c": 8.097}, "sites": [["Sc", "2a", 0.25, 0.25, 0.1162], ["O", "2b", 0.25, 0.75, 0.0384], ["Cl", "2b", 0.25, 0.75, 0.6606]], "relaxed_in": "r²SCAN+rVV10", "starting_structure": "a calculated one from the Materials Cloud three-dimensional crystals database, as copied in the data set Massive Atomic Diversity"}, "ground_state": {"method": "r²SCAN+rVV10", "program": "our DFT code", "energy_above_hull_meV_per_atom": 18, "magnetic_order": "none"}, "notes_on_the_results": {"notes": ["VASP then ran HSE06 on three of the defect's structures and on the perfect cell, with the atoms held. Those are the states that were stable in r²SCAN or might become so, and the hybrid hasn't tested any other charge. The valence-band top is the perfect cell's highest level, moved by r²SCAN's step from its k-point to the true top, and the gap of 6.0 eV is HSE06's by our DFT code.", "As the Fermi level rises through the gap, the defect's charge goes from +1 to 0, then −1. (+1/0) lies 1.32 eV above the valence-band top and 4.68 eV below the conduction-band bottom. (0/−1) lies 1.71 eV above the valence-band top and 4.29 eV below the conduction-band bottom.", "Counting from the valence-band top, the study from r²SCAN+rVV10's energies, in the same gap, has (+1/0) at 1.10 eV; (0/−1) at 1.62 eV.", "At a charge of −1, it has 2 Sc at 1.90 Å, where Cl had 2 Sc at 2.50 Å, and lies 0.6 Å off the site. At a charge of 0, with one unpaired electron and 79% of the atoms' spin on one O, it has 2 Sc at 2.04 Å and 1 O at 2.36 Å, where Cl had 2 Sc at 2.50 Å, and lies 0.7 Å off the site. At a charge of +1, it has 1 O at 1.53 Å and 2 Sc at 2.04 Å, where Cl had 2 Sc at 2.50 Å, and lies 1.3 Å off the site.", "At a charge of +1, HSE06 leaves a force of 1.1 eV/Å, net of any in the perfect cell, on an atom, so that state might gain up to some tenths of an eV by relaxing.", "HSE06 often makes so wide a gap too narrow, by a few tenths of an eV or, in the widest, by over 2 eV, so levels may lie further from one edge or both than is given, and one just inside the true gap may be missed.", "The remaining notes are on the crystal's structure and ground state.", "The crystal lies 18 meV per atom above another structure of this formula, one built by analogy with a form of YOCl, in space group R-3m."], "on_the_method": {"known_error": "This sort of defect wasn't checked systematically, but donors' levels deeper than 0.1 eV were 0.3 eV from measured ones on average, and anion vacancies' 0.5 eV."}}, "run_times": {"this_property": ["Our DFT code, r²SCAN single point, 2 runs (6 atoms): 5 s (80 k-points) and 8 s (336 k-points) on 4 vCPUs (AMD EPYC).", "Our DFT code, r²SCAN single point with band energies, 2 runs (6 atoms, 80 k-points): 5 s (bands at 4 k-points) and 9 s (bands at 127 k-points) on 4 vCPUs (AMD EPYC).", "Our DFT code, HSE06 single point with band energies (6 atoms, 64 k-points, bands at 3 k-points): 24 s on 16 vCPUs (Intel Xeon).", "Our DFT code, r²SCAN single point with band energies (6 atoms, 216 k-points, bands at 4 k-points): 6 s on 4 vCPUs (Intel Xeon).", "Our DFT code, r²SCAN DFPT Γ-point phonons, permittivity and Born charges with their ground state (6 atoms, 80 k-points, further k-points of its own for the field's response): 29 s on 4 vCPUs (Intel Xeon).", "pydefect, finite-size charge corrections, 11 runs: 2 s each on 4 vCPUs, summing to 22 s.", "Its runs, timed or not, include those on the perfect crystal, and the semilocal search for the defect's structures."]}}